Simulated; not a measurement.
{"formula": "Mg6GaBi", "space_group": "Amm2", "property": "optical response and colour of a metal", "method": {"name": "r²SCAN", "program": "dft", "known_error": "In our tests on 21 metals, its reflectance near 633 nm missed the measured one by 4 percentage points in the median, but by 19 to 28 in copper, TiN and AuAl₂, and in an earlier test by 38 in VN."}, "notes": ["The spectrum is that of independent particles, without local fields or spin–orbit coupling. The free electrons' damping isn't calculated, but taken as 0.1 eV. The transitions between bands are smeared by 0.1 eV, and their lifetimes, which would smooth peaks and dips, are left out.", "A reflectance is a flat surface's at normal incidence, and the colour is that of its mirror reflection in daylight. They and ε are means over polarisations. The film is free-standing and has that mean ε, and the sunlight is AM1.5G. The sphere is far smaller than the wavelength, and a value for a range is a mean over photon energy.", "The lowest plasmon is taken as the first energy at which ε₁ rises through zero with an ε₂ under 2, or under 5 if that zero is sharp. The strongest peak of energy loss can lie far higher. Over 8 eV ε₁ often grazes zero, so the plasmon can be many eV wide, and another zero could have counted. Its energy hasn't been tested against measurement."], "values": {"unscreened_plasma_energy_of_free_electrons_eV": 5.75, "least_unscreened_plasma_energy_over_polarisations_eV": 5.22, "polarisation_of_plasmon_and_onset": "along a", "lowest_plasmon_eV": 11.8, "interband_onset_eV": null, "reflectance_percent": {"450 nm": 82, "550 nm": 82, "633 nm": 81, "650 nm": 80}, "permittivity_at_633_nm": {"ε1": -29, "ε2": 25}, "interband_ε2": {"0.5 eV": 114, "0.75 eV": 103, "1 eV": 82, "1.25 eV": 56, "1.5 eV": 42, "2 eV": 23, "3 eV": 7.4, "5 eV": 1.6}, "plasmonic_quality_−ε1/ε2_at_633_nm": 1.2, "colour_CIELAB": {"L*": 92, "a*": -1, "b*": 0, "C*": 1}, "sunlight_absorbed_by_an_opaque_piece_percent": 19, "daylight_through_a_10_nm_film_percent": 15, "width_of_hyperbolic_range_eV": 0.0, "absorption_of_a_small_sphere_in_water_um2_per_um3": {"400 to 700 nm": 7.3, "700 to 1350 nm": 1.9}, "mean_interband_ε2_from_800_to_2500_nm": 77}, "structure": {"cell": {"a": 5.134, "b": 6.507, "c": 10.833}, "sites": [["Mg", "2a", 0, 0, 0], ["Mg", "2a", 0, 0, 0.4962], ["Mg", "4d", 0, 0.2354, 0.2478], ["Mg", "4e", 0.5, 0.2499, 0.5782], ["Ga", "2b", 0.5, 0, 0.332], ["Bi", "2b", 0.5, 0, 0.8279]], "relaxed_in": "r²SCAN", "starting_structure": "a calculated one from the Alexandria database"}, "ground_state": {"method": "r²SCAN", "program": "dft", "energy_above_hull_meV_per_atom": 130, "magnetic_order": "none"}, "notes_on_the_results": {"notes": ["The free electrons' plasma energy is 5.75 eV (6.0 along a, 5.2 along b and 6.0 along c). The plasmon is given for light polarised along a, where the crystal conducts best. With the transitions between bands, the lowest plasmon lies at 11.80 eV, where that polarisation's ε₁ rises through zero and ε₂, with the free electrons' part, is 0.16.", "For light polarised along a, the ε₂ of the transitions between bands is already over 1 at 0.3 eV, the lowest energy that is looked at, so no onset is given. A clear window, in which it stays under 1 just above the plasmon, is looked for only where the plasmon lies under 5 eV.", "At 633 nm, depending on the polarisation, it reflects 85% along a, 77% along b and 80% along c, a contrast of 7 points by the unrounded values.", "The absorption of a small sphere of it in water has no strong, clear peak between 0.5 and 5 eV, but rises to 135 μm² per μm³ by 5 eV. The sphere's plasmon needs ε₁ near −3.5 and a small ε₂."]}, "run_times": {"this_property": ["r²SCAN single point with independent-particle optics (8 atoms, 320 k-points, 80-point k-mesh for the optics, 100 bands, k·p interpolation between the k-points): 86 s on 4 vCPUs (AMD EPYC)."]}}